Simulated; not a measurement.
{"formula": "TaO2", "space_group": "I4_1/a", "property": "effective masses", "method": {"name": "r²SCAN without spin–orbit coupling or phonons, as the bare bands' conductivity masses, averaged over each edge's carriers at 300 K", "program": "The DFT code and BoltzTraP2 26.3.1"}, "notes": ["A carrier's mass is the harmonic mean over directions.", "The distance to the next band is the least at one k-point, among the states within 0.1 eV of the edge.", "Spin–orbit coupling on its heavy atoms can change the masses markedly.", "Coordinates of k are in the reciprocal axes of the conventional cell."], "caution": "Some of these results are doubtful; see the notes after them.", "values": {"electron_mass_mₑ": 2.1, "electron_masses_by_direction_mₑ": {"in the ab plane": 1.8, "along c": 3.2}, "electron_density_of_states_mass_mₑ": 5.7, "effective_density_of_conduction_states_at_300_K_per_cm3": 3.4e+20, "conduction_bottom_at": "near k = (0.58, 0.08, 0)", "distance_to_the_next_conduction_band_eV": 0.0, "hole_mass_mₑ": 5.1, "hole_masses_by_direction_mₑ": {"in the ab plane": 9.3, "along c": 2.7}, "hole_density_of_states_mass_mₑ": 5.9, "effective_density_of_valence_states_at_300_K_per_cm3": 3.6e+20, "valence_top_at": "near k = (0, 0, 0.56)", "distance_to_the_next_valence_band_eV": 0.0}, "structure": {"origin_choice": 2, "cell": {"a": 13.748, "c": 5.946}, "sites": [["Ta", "16f", 0.1152, 0.1244, 0.4745], ["Ta", "16f", 0.1252, 0.3834, 0.2236], ["O", "16f", 0.0121, 0.3742, 0.9901], ["O", "16f", 0.0263, 0.3756, 0.503], ["O", "16f", 0.1249, 0.0246, 0.7488], ["O", "16f", 0.125, 0.012, 0.2574]], "relaxed_in": "r²SCAN", "starting_structure": "a calculated one from the Open Quantum Materials Database"}, "ground_state": {"method": "r²SCAN", "program": "dft", "energy_above_hull_meV_per_atom": 44, "magnetic_order": "none"}, "notes_on_the_results": {"notes": ["HSE06 puts the conduction bottom at zone-boundary point k = (1, 0, 0), so the electrons' masses may differ from these.", "The gap of these bands, 0.69 eV, is well under HSE06's with spin–orbit coupling, 1.32, so their edges may be other states than the real ones, or have other shapes.", "The remaining notes are on the crystal's structure and ground state.", "At its size, the gap in r²SCAN is typically 20 to 40% too narrow, by our tests, and can be under half the real one."], "on_the_method": {"known_error": "We have no test on bands as narrow as its holes', whose masses depend strongly on the functional, and whose real carriers often hop as small polarons."}}, "run_times": {"this_property": ["r²SCAN single point with band energies, 7 runs (48 atoms, 48 k-points): from 12 s (bands at 2 k-points) to 1.8 min (bands at 320 k-points) on 16 vCPUs (AMD EPYC), summing to 8.4 min.", "BoltzTraP2, band interpolation and Boltzmann transport (48 atoms, 16 bands, 699 irreducible k-points): 25 s on 4 vCPUs (AMD EPYC).", "Together these used 2.3 vCPU-hours."]}}